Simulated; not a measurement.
{"material": "amorphous Zr₀.₈Sr₀.₂O₁.₈ on monolayer MoS₂", "family": "amorphous insulators on monolayer channels", "design": {"channel": "MoS2", "host": "Zr", "guest": "Sr", "share": 0.2, "nitrogen": 0}, "what": "one periodic stack of amorphous Zr₀.₈Sr₀.₂O₁.₈ and monolayer MoS₂, with two interfaces", "formula": "Mo12Sr8Zr32H8O76S24", "method": "A stack is periodic, with one perfect trigonal prismatic sheet of 12 formula units between the two faces of a film of the insulator. The film was melted and quenched alone by the learned potential PET-MAD, with every mass set to 25 u, and four hydrogens on each face, which extra anions balance (two H₂O in an oxide). Restraints kept it within 21 Å, the anions apart, and each hydrogen on an anion near its face. That potential, with D3's dispersion, laid the sheet on the film and set the stack's height. Then r²SCAN+rVV10 relaxed its atoms for up to about eight steps at Γ, and r²SCAN at one other k-point lined up the sheet and the film's middle by the potentials at their atoms. The insulator's edges are medians over 6 cells of the glass alone, which PET-MAD quenched and r²SCAN relaxed. They are from PBE0 with 1/ε∞ of exact exchange, in one snapshot of PET-MAD's zero-point and 300 K vibrations. The sheet is cut from the 2H crystal, as r²SCAN+rVV10 relaxes that. Its edges are the free sheet's in HSE06, each moved as spin–orbit coupling moves r²SCAN's. The code is our DFT code, but for the crystal, the spin–orbit shifts and the glass's ε∞, which are VASP's.", "check_against_measurements": {"summary": "This method failed its check, against 20 barriers for holes by photoemission on MoS₂ and WS₂ of one or more layers. A change of insulator was 1.31 eV off (root mean square), where 0.5 was allowed and predicting no change gives 1.28. The values were 1.0 eV off, and the worst, one each of TiO₂ and ZnO, 2.5 eV. Three changes of channel on silica were 0.95 eV off, against 0.57. Six conduction edges by internal photoemission were from 0.4 eV too low to 1.4 eV too high. These figures are from before hydrogen was tethered to the anions in the melt. The channel's gap, which the barrier for electrons subtracts, is unchecked, as are the density, the permittivity and the bonds.", "properties": {}}, "caveats": ["The barriers rest on the dipoles of the film's faces, which the potential and the assumed amount of hydrogen set, and the standard errors leave that out. The potential feels no long-range field, and nothing keeps a film unpolarised. So a stack's barriers are for the film's middle, between faces whose own can differ by 2 eV. An insulator that is grown on a sheet may meet it quite differently, and its screening of the sheet's gap isn't included.", "A stack has a gap if r²SCAN gives it over 0.3 eV at its one k-point. The others are averaged in, and the mean is unsound if they are the majority.", "By our own rule, a cell is partly crystallised if its cations' strongest Bragg peak is over half a perfect crystal's. Glassy ones have 0.15 to 0.4 of it, and some lie between.", "The hybrid's gaps of these glasses can miss those of real films by about 2 eV either way. Silica's is 9.9 eV against a measured 8.9 (Afanas'ev and Stesmans, 2000).", "The quick quench leaves defects in some films, such as molecules of water, or silicon with under four anions."], "against_photoemission": "This very pair wasn't compared. In the check's ZrO₂ on monolayer MoS₂, the barrier for holes is 1.51 eV below one group's measured value. In the check's ZrO₂ on multilayer MoS₂, the barrier for holes is 0.23 eV above one group's measured value. Those two groups' measurements conflict by about 1.7 eV, once the calculated change with thickness is allowed for. This design may miss by another amount.", "this_stack": {"electron_barrier_ev": 2.729, "hole_barrier_ev": 1.01, "r2scan_gap_at_one_k_point_ev": 2.099}, "mean_of_all_stacks": {"electron_barrier_ev": 2.738, "hole_barrier_ev": 1.001, "percent_with_a_gap": 100.0}, "partly_crystallised": false, "strongest_bragg_peak_of_the_cations": 0.279, "closest_pair_across_without_hydrogen": {"atoms": "S–O", "angstrom": 2.82}, "hydrogens_on_no_anion": 0, "oxygens_with_two_or_more_hydrogens": 1, "quench_ps": 13.8, "structure_from_learned_potential": {"lattice_angstrom": [[11.0, 0.0, 0.0], [-5.5, 9.526, 0.0], [0.0, 0.0, 25.357]], "sites_fractional": [["Mo", 0.1757, 0.6642, 0.0688], ["S", 0.8397, 0.3307, 0.0062], ["S", 0.8399, 0.3301, 0.1292], ["Mo", 0.3414, 0.9975, 0.068], ["S", 0.0094, 0.6635, 0.008], ["S", 0.0065, 0.6617, 0.129], ["Mo", 0.175, 0.1653, 0.0671], ["S", 0.8402, 0.8301, 0.0071], ["S", 0.8409, 0.8313, 0.1294], ["Mo", 0.3406, 0.4971, 0.0687], ["S", 0.0069, 0.1641, 0.0062], ["S", 0.0082, 0.166, 0.1277], ["Mo", 0.5065, 0.8305, 0.0685], ["S", 0.1758, 0.4993, 0.0073], ["S", 0.1733, 0.4966, 0.1299], ["Mo", 0.5057, 0.3295, 0.0686], ["S", 0.1741, 0.9969, 0.0065], ["S", 0.1756, 0.0001, 0.1283], ["Mo", 0.673, 0.6632, 0.0686], ["S", 0.3415, 0.3322, 0.0067], ["S", 0.3393, 0.33, 0.1295], ["Mo", 0.8399, 0.9973, 0.0679], ["S", 0.507, 0.6639, 0.0072], ["S", 0.5069, 0.6643, 0.13], ["Mo", 0.6728, 0.1635, 0.0679], ["S", 0.3407, 0.8303, 0.0071], ["S", 0.3409, 0.8317, 0.13], ["Mo", 0.8392, 0.4958, 0.068], ["S", 0.5067, 0.1642, 0.0068], ["S", 0.5073, 0.1637, 0.1296], ["Mo", 0.0079, 0.8308, 0.0682], ["S", 0.6716, 0.4957, 0.0075], ["S", 0.6728, 0.4964, 0.13], ["Mo", 0.0074, 0.3319, 0.0675], ["S", 0.6725, 0.9965, 0.0067], ["S", 0.6737, 0.998, 0.1293], ["Zr", 0.727, 0.2616, 0.3176], ["O", 0.8853, 0.9225, 0.6284], ["O", 0.1542, 0.0491, 0.5094], ["Zr", 0.8782, 0.0275, 0.6961], ["O", 0.4317, 0.3876, 0.2627], ["Zr", 0.2464, 0.3014, 0.602], ["Zr", 0.3669, 0.1025, 0.5346], ["Zr", 0.9429, 0.1611, 0.2986], ["O", 0.5356, 0.0077, 0.3958], ["O", 0.2581, 0.0492, 0.3393], ["O", 0.6417, 0.9574, 0.5802], ["Zr", 0.9385, 0.3702, 0.423], ["O", 0.3082, 0.7006, 0.4744], ["Zr", 0.5592, 0.0247, 0.6445], ["O", 0.5327, 0.2706, 0.3303], ["O", 0.1296, 0.3957, 0.4427], ["O", 0.9169, 0.7247, 0.8086], ["O", 0.0208, 0.5119, 0.3613], ["O", 0.3861, 0.4888, 0.4714], ["O", 0.7411, 0.2188, 0.6559], ["O", 0.8442, 0.9469, 0.3253], ["O", 0.936, 0.4911, 0.8251], ["Sr", 0.1223, 0.6643, 0.6413], ["O", 0.4253, 0.3832, 0.7399], ["O", 0.7422, 0.3468, 0.3945], ["O", 0.4718, 0.3665, 0.6167], ["Zr", 0.1858, 0.299, 0.7284], ["Sr", 0.2918, 0.5888, 0.379], ["O", 0.6811, 0.4442, 0.555], ["O", 0.5436, 0.1476, 0.5756], ["O", 0.861, 0.3333, 0.4987], ["O", 0.6257, 0.6405, 0.6054], ["O", 0.7528, 0.4217, 0.2682], ["Zr", 0.7226, 0.8318, 0.5756], ["O", 0.4185, 0.5593, 0.8512], ["O", 0.4046, 0.1909, 0.4461], ["O", 0.8599, 0.1943, 0.3717], ["O", 0.9961, 0.5866, 0.4572], ["O", 0.3658, 0.2925, 0.5297], ["Sr", 0.8916, 0.2227, 0.5778], ["O", 0.0554, 0.2114, 0.652], ["O", 0.8969, 0.888, 0.7383], ["Zr", 0.3352, 0.9801, 0.3964], ["O", 0.072, 0.3746, 0.8921], ["O", 0.6717, 0.9713, 0.698], ["Zr", 0.2323, 0.5118, 0.5131], ["O", 0.2988, 0.4382, 0.6684], ["O", 0.896, 0.9376, 0.5301], ["O", 0.8679, 0.7516, 0.4197], ["Zr", 0.5294, 0.5045, 0.5373], ["O", 0.971, 0.1727, 0.7522], ["O", 0.6351, 0.5064, 0.4646], ["O", 0.0462, 0.814, 0.2324], ["O", 0.6675, 0.5652, 0.7952], ["O", 0.9251, 0.6981, 0.3193], ["Zr", 0.9778, 0.947, 0.4558], ["O", 0.0884, 0.8579, 0.6527], ["Zr", 0.191, 0.4743, 0.8318], ["Zr", 0.7877, 0.5307, 0.8507], ["O", 0.9075, 0.306, 0.2719], ["Zr", 0.2667, 0.006, 0.6884], ["O", 0.1478, 0.2734, 0.3045], ["Zr", 0.468, 0.4153, 0.8154], ["Zr", 0.664, 0.6904, 0.4264], ["O", 0.3569, 0.3468, 0.3851], ["O", 0.2422, 0.8974, 0.5668], ["O", 0.678, 0.0656, 0.2988], ["O", 0.7689, 0.9243, 0.434], ["Zr", 0.0556, 0.9275, 0.5823], ["Zr", 0.8113, 0.6779, 0.736], ["O", 0.195, 0.1194, 0.7253], ["O", 0.2383, 0.1088, 0.6096], ["O", 0.6202, 0.7192, 0.5069], ["O", 0.1293, 0.8384, 0.8646], ["O", 0.9722, 0.6206, 0.726], ["O", 0.5486, 0.7499, 0.3796], ["Zr", 0.8822, 0.5142, 0.5326], ["O", 0.1164, 0.5901, 0.5494], ["O", 0.127, 0.8705, 0.4363], ["O", 0.2325, 0.7825, 0.3681], ["O", 0.2419, 0.3162, 0.8141], ["Zr", 0.3129, 0.2432, 0.318], ["Zr", 0.0974, 0.7101, 0.7947], ["O", 0.8456, 0.6463, 0.9145], ["Zr", 0.6281, 0.4977, 0.2854], ["Sr", 0.5473, 0.9051, 0.4848], ["O", 0.9666, 0.0352, 0.2384], ["O", 0.081, 0.1235, 0.4184], ["O", 0.6284, 0.5454, 0.3629], ["Zr", 0.5166, 0.5145, 0.6742], ["O", 0.4785, 0.1439, 0.6756], ["O", 0.6211, 0.6896, 0.7155], ["O", 0.8822, 0.4494, 0.6068], ["Sr", 0.0751, 0.9994, 0.8063], ["Zr", 0.6796, 0.9584, 0.3659], ["O", 0.6938, 0.4875, 0.6861], ["O", 0.5834, 0.3618, 0.8584], ["O", 0.1401, 0.454, 0.7548], ["Zr", 0.0196, 0.6929, 0.3861], ["Zr", 0.894, 0.8303, 0.2745], ["O", 0.3586, 0.5174, 0.5718], ["Zr", 0.6556, 0.3397, 0.6266], ["Zr", 0.2502, 0.2676, 0.4581], ["Sr", 0.0116, 0.565, 0.2594], ["O", 0.2605, 0.6797, 0.8187], ["Zr", 0.5666, 0.3593, 0.4066], ["Sr", 0.8881, 0.3607, 0.7364], ["O", 0.2143, 0.893, 0.7574], ["O", 0.2397, 0.5325, 0.2747], ["O", 0.1255, 0.2974, 0.5399], ["Sr", 0.4646, 0.78, 0.7444], ["Zr", 0.1787, 0.7745, 0.5011], ["O", 0.3726, 0.8634, 0.673], ["O", 0.9786, 0.7366, 0.5411], ["O", 0.3661, 0.9614, 0.4805], ["O", 0.7118, 0.6855, 0.25], ["H", 0.3154, 0.5547, 0.2503], ["H", 0.2012, 0.4295, 0.2821], ["H", 0.0989, 0.8756, 0.2039], ["H", 0.0114, 0.0711, 0.2049], ["H", 0.2148, 0.8622, 0.883], ["H", 0.9403, 0.7253, 0.9099], ["H", 0.9989, 0.3755, 0.9125], ["H", 0.47, 0.634, 0.8758]]}, "structure_after_r2scan": {"lattice_angstrom": [[11.0, 0.0, 0.0], [-5.5, 9.526, 0.0], [0.0, 0.0, 25.357]], "sites_fractional": [["Mo", 0.2027, 0.6695, 0.0664], ["S", 0.8673, 0.3361, 0.0042], ["S", 0.8691, 0.3365, 0.1275], ["Mo", 0.369, 0.0027, 0.0663], ["S", 0.036, 0.6687, 0.0049], ["S", 0.0346, 0.6677, 0.1274], ["Mo", 0.2023, 0.1702, 0.0653], ["S", 0.8682, 0.8358, 0.0045], ["S", 0.8683, 0.836, 0.1275], ["Mo", 0.3688, 0.5028, 0.0663], ["S", 0.035, 0.1699, 0.0038], ["S", 0.0364, 0.1717, 0.1261], ["Mo", 0.5356, 0.8362, 0.0664], ["S", 0.2038, 0.5045, 0.0045], ["S", 0.2015, 0.5023, 0.1279], ["Mo", 0.5344, 0.3353, 0.067], ["S", 0.202, 0.0021, 0.0043], ["S", 0.2018, 0.0038, 0.127], ["Mo", 0.7017, 0.669, 0.0663], ["S", 0.3698, 0.337, 0.0043], ["S", 0.367, 0.3353, 0.1279], ["Mo", 0.8685, 0.0028, 0.0659], ["S", 0.5354, 0.6695, 0.0046], ["S", 0.5353, 0.6692, 0.1281], ["Mo", 0.7018, 0.1693, 0.0664], ["S", 0.369, 0.8363, 0.0047], ["S", 0.3691, 0.8362, 0.1281], ["Mo", 0.8675, 0.5022, 0.0659], ["S", 0.5351, 0.1696, 0.0049], ["S", 0.5354, 0.1687, 0.1284], ["Mo", 0.0346, 0.8354, 0.066], ["S", 0.6989, 0.5004, 0.0054], ["S", 0.7016, 0.5027, 0.1284], ["Mo", 0.0356, 0.3376, 0.0653], ["S", 0.7016, 0.0027, 0.0046], ["S", 0.7028, 0.0029, 0.1281], ["Zr", 0.7233, 0.2642, 0.3188], ["O", 0.8755, 0.9182, 0.6297], ["O", 0.145, 0.0457, 0.51], ["Zr", 0.8695, 0.0237, 0.6972], ["O", 0.4297, 0.3954, 0.2634], ["Zr", 0.2381, 0.2996, 0.6024], ["Zr", 0.3565, 0.0997, 0.5347], ["Zr", 0.9369, 0.16, 0.3001], ["O", 0.5223, 0.0012, 0.3962], ["O", 0.2579, 0.0511, 0.3381], ["O", 0.6348, 0.9571, 0.5811], ["Zr", 0.9277, 0.3672, 0.4245], ["O", 0.2979, 0.6981, 0.4746], ["Zr", 0.5507, 0.0231, 0.6453], ["O", 0.5304, 0.277, 0.3296], ["O", 0.1202, 0.3943, 0.4426], ["O", 0.9073, 0.7209, 0.8097], ["O", 0.0017, 0.5062, 0.3612], ["O", 0.3757, 0.4869, 0.4716], ["O", 0.7306, 0.2165, 0.6567], ["O", 0.8333, 0.9438, 0.325], ["O", 0.9236, 0.4841, 0.8252], ["Sr", 0.1153, 0.6619, 0.6427], ["O", 0.4145, 0.3804, 0.7407], ["O", 0.7301, 0.341, 0.3969], ["O", 0.4614, 0.3636, 0.6177], ["Zr", 0.1771, 0.2961, 0.7284], ["Sr", 0.2832, 0.5879, 0.3804], ["O", 0.6733, 0.4442, 0.556], ["O", 0.5319, 0.1438, 0.5764], ["O", 0.8526, 0.3303, 0.5003], ["O", 0.6139, 0.6377, 0.6064], ["O", 0.7511, 0.4239, 0.2685], ["Zr", 0.713, 0.8291, 0.5767], ["O", 0.4125, 0.561, 0.8474], ["O", 0.3941, 0.188, 0.4465], ["O", 0.852, 0.193, 0.3728], ["O", 0.9857, 0.5833, 0.458], ["O", 0.357, 0.2904, 0.5303], ["Sr", 0.8814, 0.2164, 0.5781], ["O", 0.0477, 0.2097, 0.6531], ["O", 0.8879, 0.8852, 0.7402], ["Zr", 0.323, 0.9749, 0.3966], ["O", 0.0662, 0.383, 0.8947], ["O", 0.6633, 0.9692, 0.6989], ["Zr", 0.2219, 0.5088, 0.5134], ["O", 0.2902, 0.4364, 0.6685], ["O", 0.8877, 0.9386, 0.5314], ["O", 0.8578, 0.7497, 0.4204], ["Zr", 0.5199, 0.5028, 0.5379], ["O", 0.9623, 0.1701, 0.7531], ["O", 0.6234, 0.5037, 0.465], ["O", 0.0393, 0.8135, 0.2315], ["O", 0.6581, 0.5588, 0.7958], ["O", 0.913, 0.6964, 0.3195], ["Zr", 0.9686, 0.9454, 0.4573], ["O", 0.0779, 0.8537, 0.6535], ["Zr", 0.1842, 0.4725, 0.832], ["Zr", 0.7801, 0.5276, 0.8519], ["O", 0.9043, 0.3059, 0.273], ["Zr", 0.2569, 0.0042, 0.6885], ["O", 0.142, 0.2692, 0.304], ["Zr", 0.4583, 0.409, 0.8163], ["Zr", 0.6543, 0.6893, 0.4269], ["O", 0.3491, 0.3439, 0.3851], ["O", 0.2318, 0.8943, 0.5675], ["O", 0.6712, 0.0677, 0.2998], ["O", 0.7584, 0.9222, 0.4343], ["Zr", 0.0455, 0.9241, 0.5832], ["Zr", 0.8016, 0.6749, 0.7369], ["O", 0.1848, 0.1153, 0.7265], ["O", 0.2278, 0.1056, 0.6106], ["O", 0.6111, 0.718, 0.5078], ["O", 0.12, 0.8353, 0.8661], ["O", 0.9649, 0.6184, 0.727], ["O", 0.5392, 0.7481, 0.3796], ["Zr", 0.8744, 0.5122, 0.5344], ["O", 0.1076, 0.5891, 0.5501], ["O", 0.1168, 0.8686, 0.4364], ["O", 0.2171, 0.7774, 0.3675], ["O", 0.2324, 0.3127, 0.8157], ["Zr", 0.3113, 0.2452, 0.3173], ["Zr", 0.0884, 0.7085, 0.7951], ["O", 0.8562, 0.6457, 0.9159], ["Zr", 0.6266, 0.5001, 0.2865], ["Sr", 0.5384, 0.905, 0.4864], ["O", 0.9574, 0.0355, 0.2378], ["O", 0.0706, 0.1212, 0.4191], ["O", 0.6217, 0.5458, 0.3638], ["Zr", 0.5076, 0.5123, 0.675], ["O", 0.4686, 0.1419, 0.6761], ["O", 0.6129, 0.687, 0.7168], ["O", 0.8735, 0.4466, 0.6082], ["Sr", 0.0666, 0.9974, 0.8078], ["Zr", 0.6695, 0.9572, 0.3665], ["O", 0.6846, 0.4853, 0.6865], ["O", 0.5768, 0.3603, 0.8609], ["O", 0.1323, 0.4513, 0.7552], ["Zr", 0.0055, 0.6895, 0.3873], ["Zr", 0.8867, 0.8309, 0.2743], ["O", 0.3479, 0.5154, 0.572], ["Zr", 0.6441, 0.3368, 0.6271], ["Zr", 0.2411, 0.2655, 0.4583], ["Sr", 0.0087, 0.566, 0.2631], ["O", 0.2504, 0.6772, 0.8189], ["Zr", 0.5571, 0.3579, 0.4074], ["Sr", 0.8796, 0.3581, 0.7358], ["O", 0.205, 0.8904, 0.758], ["O", 0.2343, 0.531, 0.2765], ["O", 0.1168, 0.2945, 0.5399], ["Sr", 0.4568, 0.7784, 0.7451], ["Zr", 0.1688, 0.772, 0.5018], ["O", 0.3645, 0.8615, 0.6734], ["O", 0.9676, 0.7345, 0.5412], ["O", 0.3559, 0.9584, 0.4809], ["O", 0.7075, 0.6856, 0.2485], ["H", 0.3173, 0.5551, 0.2558], ["H", 0.1938, 0.4272, 0.2828], ["H", 0.1059, 0.8826, 0.2077], ["H", 0.0183, 0.0792, 0.2081], ["H", 0.2064, 0.8608, 0.8843], ["H", 0.9508, 0.7236, 0.9081], ["H", 0.9813, 0.3833, 0.9034], ["H", 0.4677, 0.6437, 0.8682]]}, "definitions": "The barrier for holes is the channel's valence edge less the insulator's, and that for electrons is the insulator's conduction edge less the channel's. By our own rule, the glass's valence edge passes over one filled level for every 20 anions, which in oxides usually puts it 0.2 to 0.7 eV under the highest, and with nitrogen can put it further. Its conduction edge passes over up to as many empty levels that are spread over fewer than ten atoms.", "run_times": ["r²SCAN and HSE06 on the channel in our DFT code, 2 runs (3 to 12 atoms): 8 to 30 s each on 16 vCPUs (AMD EPYC, Intel Xeon).", "melt, quench and vibrations of the glass with PET-MAD, 6 runs (98 atoms): 1,783 to 4,442 s each on 4 vCPUs (AMD EPYC).", "r²SCAN relaxation of the glass in our DFT code, 6 runs (98 atoms): 86 to 854 s each on 16 vCPUs (AMD EPYC).", "levels of the glass in our DFT code, once with HSE06 and twice with dielectric-dependent PBE0, 6 runs (98 atoms): 192 to 297 s each on 16 vCPUs (AMD EPYC, Intel Xeon).", "melt and quench of the film with PET-MAD, 16 runs (124 atoms): 1,060 to 4,736 s each on 4 vCPUs (AMD EPYC, Intel Xeon).", "relaxation of the sheet on the film with PET-MAD and D3, 16 runs (160 atoms): 455 to 1,430 s each on 4 vCPUs (AMD EPYC, Intel Xeon).", "r²SCAN+rVV10 relaxation of the stack in our DFT code, 16 runs (160 atoms): 55 to 274 s each on 16 vCPUs (AMD EPYC, Intel Xeon)."]}